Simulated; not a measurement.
{"formula": "Sc2Ir5GeB2", "space_group": "P4/mbm", "property": "Mössbauer parameters", "of": {"nucleus": "193Ir"}, "method": {"name": "r²SCAN", "program": "dft", "known_error": "These runs use's own PAW data, which differ from the ground state's."}, "notes": ["Spin–orbit coupling is left out, which can move the gradients at and beside Ir. In our tests it moved some heavy elements' by next to nothing, and Bi's in Bi₂Se₃ by over half.", "The line was fitted to shifts from −2.26 to +0.26 mm/s, so one outside that range may be further off."], "values": {"sites": {"Ir1": {"isomer_shift_mm_per_s": 0.3, "quadrupole_splitting_mm_per_s": 2.81, "Vzz_1e21_V_per_m2": 17.5, "asymmetry": 0.51, "Vzz_axis": "along c"}, "Ir2": {"isomer_shift_mm_per_s": -0.29, "quadrupole_splitting_mm_per_s": 2.29, "Vzz_1e21_V_per_m2": 14.6, "asymmetry": 0.33, "Vzz_axis": "along c"}}, "mean_isomer_shift_mm_per_s": -0.18}, "structure": {"cell": {"a": 9.23, "c": 3.145}, "sites": [["Sc", "4g", 0.1753, 0.6753, 0], ["Ir", "2c", 0, 0.5, 0.5], ["Ir", "8j", 0.0711, 0.2156, 0.5], ["Ge", "2a", 0, 0, 0], ["B", "4g", 0.3763, 0.8763, 0]], "relaxed_in": "r²SCAN", "starting_structure": "a calculated one from the Materials Project"}, "ground_state": {"method": "r²SCAN", "program": "dft", "energy_above_hull_meV_per_atom": 0, "magnetic_order": "none"}, "notes_on_the_results": {"notes": ["The parameters are for atoms at rest. Velocities are for the γ ray of 73 keV. The splitting has the sign of eQVzz, for the ground level's tabulated quadrupole moment Q of +751 mb (Stone, IAEA, INDC(NDS)-0833, 2021). A site's number counts its element's sites in the structure's order.", "By Löwdin's projections in the DFT code, Ir1's d orbitals hold 7.89 electrons, and dxy + dx²−y² − (dxz + dyz)/2 − dz² is +0.02, with z along the axis of Vzz; Ir2's d orbitals hold 8.00 electrons, and dxy + dx²−y² − (dxz + dyz)/2 − dz² is 0.00, with z along the axis of Vzz. These counts move charge from anions to cations, so they compare only between sites with like neighbours, and to about 0.03 electron. A positive imbalance makes Vzz more positive, but uneven p orbitals, which aren't counted, often outweigh it.", "The isomer shift is against Ir metal, from the density at the nucleus by a straight line that is fitted to the measured shifts of 7 sites. So few sites make the known error itself unsure, and five of them are complex ions, which we calculated in salts of our own choice."]}, "run_times": {"this_property": ["r²SCAN single point with electric field gradients (20 atoms, 700 k-points): 3.8 min on 4 vCPUs (Intel Xeon).", "r²SCAN single point with electric field gradients on a coarser k-mesh as a check (20 atoms, 324 k-points): 3.0 min on 4 vCPUs (Intel Xeon).", "r²SCAN single point (20 atoms, 324 k-points): 23 s on 16 vCPUs (AMD EPYC).", "Together these used 33 vCPU-minutes."]}}